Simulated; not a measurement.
{"formula": "CuC2NH2Br", "space_group": "P-1", "property": "phonon spectrum", "method": {"name": "harmonic phonons by finite displacements in r²SCAN+rVV10", "program": "The DFT code for the forces and phonopy 4.13 for the interpolation, with our own scripts for the force constants and sums", "known_error": "In our tests of r²SCAN on insulators without moments, the highest optical frequency at Γ, without any longitudinal shift, was typically 1.3% from the measured one (91 crystals) and the entropy at 298 K 1.2% (62), with nine in ten within about 6 and 4%, but one soft polar mode was 30% too low."}, "notes": ["The force constants are from frozen waves at 8 distinct wavevectors, on a superlattice that is at least 7 Å across.", "The LO–TO splitting is from Born charges and ε∞ found by perturbation theory with r²SCAN.", "The sums over the modes are given whether or not the crystal survives to each temperature, and leave out anharmonicity and thermal expansion.", "An instability between the calculated wavevectors could be missed, as could a weak one to a uniform strain.", "The Debye temperature is that of a Debye spectrum with the same mean frequency, and can lie far from the usual one, which rests on the sound waves.", "The dispersion's lines are in the reciprocal axes of the conventional cell, and run from Γ up to the wave that doubles the primitive cell. A point with * is interpolated, which is least sure for the lowest branches, and can make a real mode imaginary. At ζ = 0 the longitudinal modes have their shift for that direction. On a superlattice under 10 Å across, a low mode with * can be off by half or more, as one was in our test of HfVGe. Here the interpolation may well make the lowest modes too soft.", "Wavevectors q are in the reciprocal axes of the conventional cell.", "The remaining notes are on the crystal's structure and ground state.", "r²SCAN binds monovalent Cu in halides too weakly against divalent Cu and the metal, by 0.3 to 0.5 eV for each Cu atom in our tests against measurement. So it makes the real CuCl, CuBr and CuI unstable, and halides with less Cu too stable.", "r²SCAN+rVV10 puts Cu's and Ag's filled d levels too high, so such a compound's gap is typically 0.6 to 1.1 eV too narrow, and can close."], "caution": "Some of these results are doubtful; see the notes after them.", "values": {"has_imaginary_modes": null, "highest_frequency_cm-1": 3180, "optical_frequencies_at_gamma_cm-1": [46, 61, 73, 95, 110, 111, 120, 133, 134, 138, 165, 171, 187, 220, 274, 362, 449, 665, 710, 756, 808, 922, 987, 992, 1044, 1069, 1104, 1134, 1233, 1261, 1353, 1442, 1496, 1521, 1616, 3165, 3166, 3177, 3179], "frequencies_at_zone_boundary_cm-1": {"q = (0, 0, 1/2)": [19, 37, 38, 46, 73, 77, 82, 103, 119, 123, 126, 140, 142, 164, 170, 176, 229, 275, 362, 448, 662, 709, 756, 808, 923, 987, 991, 1044, 1071, 1101, 1135, 1234, 1261, 1355, 1443, 1497, 1522, 1616, 3165, 3166, 3177, 3179], "q = (0, 1/2, 1/2)": [20, 33, 50, 52, 61, 75, 94, 106, 110, 114, 121, 132, 140, 163, 176, 188, 221, 275, 367, 452, 664, 706, 755, 813, 918, 983, 995, 1044, 1071, 1103, 1134, 1242, 1261, 1354, 1441, 1496, 1521, 1622, 3165, 3166, 3177, 3180], "q = (0, 1/2, 0)": [21, 38, 41, 61, 72, 74, 77, 103, 117, 117, 123, 139, 141, 162, 172, 178, 228, 275, 367, 450, 663, 708, 755, 813, 918, 983, 995, 1044, 1072, 1102, 1134, 1234, 1262, 1355, 1442, 1497, 1522, 1617, 3165, 3166, 3177, 3179], "q = (1/2, 1/2, 1/2)": [29, 45, 46, 52, 68, 88, 91, 95, 126, 132, 137, 159, 165, 175, 176, 187, 221, 274, 377, 448, 664, 706, 756, 814, 918, 985, 996, 1039, 1071, 1103, 1133, 1232, 1263, 1353, 1441, 1495, 1520, 1613, 3166, 3166, 3177, 3180], "q = (1/2, 0, 0)": [31, 50, 57, 63, 74, 84, 92, 102, 119, 132, 137, 161, 163, 174, 175, 188, 221, 274, 372, 448, 664, 706, 757, 807, 924, 990, 992, 1039, 1070, 1101, 1135, 1234, 1263, 1354, 1441, 1494, 1520, 1614, 3166, 3166, 3177, 3180], "q = (1/2, 0, 1/2)": [33, 39, 60, 60, 72, 86, 97, 99, 118, 128, 136, 164, 166, 172, 179, 184, 224, 274, 372, 450, 664, 708, 756, 809, 922, 988, 992, 1039, 1071, 1100, 1134, 1232, 1263, 1354, 1441, 1495, 1521, 1613, 3166, 3166, 3177, 3180], "q = (1/2, 1/2, 0)": [34, 36, 55, 60, 68, 85, 95, 96, 117, 129, 134, 166, 166, 172, 179, 185, 225, 274, 375, 448, 663, 706, 756, 812, 920, 985, 995, 1039, 1072, 1101, 1134, 1232, 1263, 1354, 1441, 1495, 1521, 1613, 3166, 3166, 3177, 3180]}, "dispersion_cm-1": {"(ζ, 0, 0)": {"ζ = 0": [0, 0, 0, 46, 61, 74, 95, 110, 120, 131, 133, 134, 138, 165, 171, 187, 220, 274, 362, 454, 665, 710, 756, 810, 922, 987, 992, 1045, 1069, 1104, 1133, 1233, 1261, 1353, 1443, 1496, 1521, 1616, 3165, 3166, 3177, 3179], "ζ = 1/4*": [22, 36, 42, 60, 72, 79, 91, 105, 122, 131, 132, 146, 157, 164, 178, 185, 221, 274, 367, 451, 664, 708, 756, 808, 923, 988, 992, 1042, 1070, 1103, 1134, 1234, 1262, 1353, 1442, 1495, 1521, 1615, 3165, 3166, 3177, 3179], "ζ = 1/2": [31, 50, 57, 63, 74, 84, 92, 102, 119, 132, 137, 161, 163, 174, 175, 188, 221, 274, 372, 448, 664, 706, 757, 807, 924, 990, 992, 1039, 1070, 1101, 1135, 1234, 1263, 1354, 1441, 1494, 1520, 1614, 3166, 3166, 3177, 3180]}, "(0, ζ, 0)": {"ζ = 0": [0, 0, 0, 46, 61, 73, 96, 110, 111, 120, 133, 134, 138, 165, 176, 187, 220, 275, 362, 450, 665, 710, 756, 808, 922, 987, 992, 1045, 1069, 1104, 1134, 1233, 1261, 1353, 1444, 1498, 1521, 1616, 3165, 3166, 3177, 3179], "ζ = 1/4*": [15, 23, 40, 49, 61, 72, 91, 106, 115, 118, 125, 135, 143, 163, 174, 183, 224, 275, 365, 450, 664, 709, 755, 811, 920, 984, 994, 1044, 1071, 1103, 1134, 1233, 1261, 1354, 1443, 1497, 1522, 1617, 3165, 3166, 3177, 3179], "ζ = 1/2": [21, 38, 41, 61, 72, 74, 77, 103, 117, 117, 123, 139, 141, 162, 172, 178, 228, 275, 367, 450, 663, 708, 755, 813, 918, 983, 995, 1044, 1072, 1102, 1134, 1234, 1262, 1355, 1442, 1497, 1522, 1617, 3165, 3166, 3177, 3179]}, "(0, 0, ζ)": {"ζ = 0": [0, 0, 0, 46, 61, 73, 98, 110, 111, 120, 133, 134, 138, 165, 173, 187, 220, 275, 362, 450, 665, 710, 756, 808, 922, 987, 992, 1045, 1069, 1104, 1134, 1233, 1261, 1353, 1444, 1497, 1521, 1616, 3165, 3166, 3177, 3179], "ζ = 1/4*": [12, 23, 37, 50, 55, 75, 94, 105, 115, 122, 130, 136, 141, 164, 173, 182, 225, 275, 362, 449, 664, 710, 756, 808, 922, 987, 992, 1044, 1070, 1103, 1134, 1233, 1261, 1354, 1443, 1497, 1522, 1616, 3165, 3166, 3177, 3179], "ζ = 1/2": [19, 37, 38, 46, 73, 77, 82, 103, 119, 123, 126, 140, 142, 164, 170, 176, 229, 275, 362, 448, 662, 709, 756, 808, 923, 987, 991, 1044, 1071, 1101, 1135, 1234, 1261, 1355, 1443, 1497, 1522, 1616, 3165, 3166, 3177, 3179]}}, "density_of_states": {"bin_width_cm-1": 200, "percent_of_modes": [38, 7, 2, 7, 10, 10, 7, 7, 2, 0, 0, 0, 0, 0, 0, 10]}, "mean_frequency_cm-1": 853, "mean_frequency_by_element_cm-1": {"Cu": 113, "C": 850, "N": 714, "H": 1669, "Br": 106}, "debye_temperature_of_the_mean_frequency_K": 1636, "widest_gap_cm-1": 1543, "branch_groups": [{"branches": 16, "range_cm-1": [0, 188], "kinetic_energy_percent": {"Br": 37, "Cu": 35, "C": 16}}, {"branches": 1, "range_cm-1": [220, 229], "kinetic_energy_percent": {"C": 48, "N": 32, "H": 13}}, {"branches": 1, "range_cm-1": [274, 275], "kinetic_energy_percent": {"C": 44, "Cu": 31, "N": 20}}, {"branches": 1, "range_cm-1": [362, 377], "kinetic_energy_percent": {"C": 64, "H": 36}}, {"branches": 1, "range_cm-1": [447, 456], "kinetic_energy_percent": {"N": 68, "C": 22}}, {"branches": 1, "range_cm-1": [662, 665], "kinetic_energy_percent": {"N": 58, "C": 36}}, {"branches": 1, "range_cm-1": [705, 710], "kinetic_energy_percent": {"C": 85}}, {"branches": 1, "range_cm-1": [755, 757], "kinetic_energy_percent": {"C": 46, "N": 37, "H": 16}}, {"branches": 1, "range_cm-1": [807, 814], "kinetic_energy_percent": {"H": 85, "C": 13}}, {"branches": 1, "range_cm-1": [917, 924], "kinetic_energy_percent": {"H": 79, "C": 21}}, {"branches": 2, "range_cm-1": [983, 996], "kinetic_energy_percent": {"H": 70, "C": 30}}, {"branches": 1, "range_cm-1": [1039, 1045], "kinetic_energy_percent": {"C": 59, "N": 33}}, {"branches": 1, "range_cm-1": [1069, 1072], "kinetic_energy_percent": {"N": 57, "C": 30, "H": 13}}, {"branches": 1, "range_cm-1": [1100, 1105], "kinetic_energy_percent": {"H": 54, "C": 30, "N": 16}}, {"branches": 1, "range_cm-1": [1133, 1135], "kinetic_energy_percent": {"C": 57, "H": 41}}, {"branches": 1, "range_cm-1": [1232, 1242], "kinetic_energy_percent": {"H": 81, "C": 19}}, {"branches": 1, "range_cm-1": [1261, 1263], "kinetic_energy_percent": {"C": 54, "N": 39}}, {"branches": 1, "range_cm-1": [1353, 1355], "kinetic_energy_percent": {"H": 80, "N": 17}}, {"branches": 1, "range_cm-1": [1440, 1449], "kinetic_energy_percent": {"C": 47, "H": 44}}, {"branches": 1, "range_cm-1": [1494, 1498], "kinetic_energy_percent": {"H": 49, "C": 42}}, {"branches": 1, "range_cm-1": [1520, 1522], "kinetic_energy_percent": {"C": 53, "N": 41}}, {"branches": 1, "range_cm-1": [1613, 1622], "kinetic_energy_percent": {"C": 77, "H": 15}}, {"branches": 2, "range_cm-1": [3165, 3166], "kinetic_energy_percent": {"H": 92}}, {"branches": 2, "range_cm-1": [3177, 3180], "kinetic_energy_percent": {"H": 91}}], "zero_point_energy_meV_per_atom": 158.6, "vibrational_free_energy_meV_per_atom": {"50 K": 158, "100 K": 155, "200 K": 143, "298 K": 126, "600 K": 47, "1000 K": -100}, "vibrational_entropy_J_per_K_mol_atoms": {"50 K": 3.4, "100 K": 8.0, "200 K": 14.7, "298 K": 19.5, "600 K": 30.2, "1000 K": 40.2}, "isochoric_heat_capacity_J_per_K_mol_atoms": {"50 K": 4.9, "100 K": 8.2, "200 K": 11.0, "298 K": 13.0, "600 K": 17.9, "1000 K": 20.9}, "isochoric_specific_heat_at_298_K_J_per_g_K": 0.497, "mean_on_site_force_constant_N_per_m": {"Cu": 65, "C": 811, "N": 615, "H": 230, "Br": 67}, "rms_displacement_along_one_axis_at_298_K_Å": null, "rms_displacement_along_one_axis_at_0_K_Å": null, "rms_displacement_by_axis_at_298_K_Å": null}, "structure": {"cell": {"a": 3.772, "b": 6.897, "c": 7.734, "alpha": 109.03, "beta": 99.26, "gamma": 95.76}, "sites": [["Cu", "2i", 0.1986, 0.443, 0.3728], ["C", "2i", 0.1148, 0.8262, 0.0098], ["C", "2i", 0.1887, 0.0068, 0.1643], ["N", "2i", 0.0746, 0.1826, 0.1561], ["H", "2i", 0.2102, 0.6857, 0.0181], ["H", "2i", 0.3403, 0.0117, 0.2976], ["Br", "2i", 0.2698, 0.3325, 0.6508]], "relaxed_in": "r²SCAN+rVV10", "starting_structure": "a measured one from the Crystallography Open Database"}, "ground_state": {"method": "r²SCAN+rVV10", "program": "dft", "energy_above_hull_meV_per_atom": 209, "magnetic_order": "none"}, "notes_on_the_results": {"notes": ["No mode is imaginary at the wavevectors that were calculated. Between them the interpolation dips to 4i cm⁻¹ in a few modes, which is probably its own error.", "The optical frequencies at Γ are without the shift of the longitudinal modes, which takes none above the highest.", "The zone's boundary is listed only where a wave doubles the cell. The softest mode there has 49% of its kinetic energy on Cu and 46% on Br, and moves the atoms mostly along a. Cu moves furthest.", "The displacements are unsettled and may be far off, and the sums at 50 to 200 K are less sure than the rest, since they rest on the longest waves, which the interpolation makes too soft.", "A mode at Γ or on the zone's boundary is too soft, beside the calculation's noise, to be sure of its frequency or that it's real."]}, "run_times": {"this_property": ["r²SCAN+rVV10 single point, 190 runs: from 7 s (14 atoms, 128 k-points) to 26 s (28 atoms, 64 k-points) on 16 vCPUs, summing to 40 min.", "r²SCAN DFPT permittivity and Born charges with their ground state (14 atoms, 128 k-points, further k-points of its own for the field's response): 33 s on 16 vCPUs (AMD EPYC).", "phonopy, phonon spectrum and thermal properties from given force constants (14 atoms): 6 s on 4 vCPUs (AMD EPYC).", "phonopy, phonon density of states from given force constants (14 atoms): 3 s on 4 vCPUs (AMD EPYC).", "phonopy, phonon dispersion from given force constants (14 atoms): 1 s on 4 vCPUs (AMD EPYC).", "Together these used 11 vCPU-hours."]}}